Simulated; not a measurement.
{"formula": "BaAu4Zn2", "space_group": "I4/mmm", "property": "orbital make-up of the electronic states", "method": {"name": "r²SCAN, with Löwdin's projections of the states", "program": "our DFT code", "known_error": "In our tests on 61 crystals, our DFT code and VASP agreed within 0.05 eV on a centre and 1 point on a share nine times in ten, but another choice of orbitals often changes a share by 10 to 60% of itself, and typically moves a centre by 0.1 eV, or by 0.3 for an early metal's d and 0.7 for a metal's p."}, "notes": ["Our DFT code projects the states on free atoms' orbitals, made orthogonal by Löwdin's method, and our own script averages over energy, so counts and shares are approximate.", "A shell's centre is the mean energy of the middle 80% of its filled states, over all its element's atoms, and its marks are the means around their 10% and 90% points. Its count includes its share of the bonds, so a formally empty shell has one too.", "In our tests against measurement (in arXiv:1505.05245 and arXiv:2007.11150), r²SCAN put the d states of Zn and Cd 1.6 to 3.2 eV too high.", "Energies are from the Fermi level, and states are counted down to −12 eV, or −17 for Ba 5p and Zn 3d. A shell may have gaps between its marks, so its centre is a mean and needn't be a level. Weight in a distant band can pull a mark far out, and the centre too.", "Densities of states are of both spins, and are converged to about 5%, except beside narrow peaks and in dips. Those at the Fermi level are averaged over about 0.1 eV, so beside a steep edge they take in its tail.", "The empty d shell of Ba is projected on for the shares, and not for the counts.", "The d shell of Ba is wide enough to take in part of the neighbours' states, so its weight at the Fermi level can be too high.", "These states are calculated without spin–orbit coupling, which would split Au 5d and Ba 5p."], "caution": "Some of these results are doubtful; see the notes after them.", "structure": {"cell": {"a": 7.182, "c": 5.452}, "sites": [["Ba", "2a", 0, 0, 0], ["Au", "8h", 0.3038, 0.3038, 0], ["Zn", "4d", 0, 0.5, 0.25]], "relaxed_in": "r²SCAN", "starting_structure": "a guess, made by putting other elements into a known structure and scaling its cell"}, "values": {"filled_shells": {"Ba 5p": {"electrons_per_atom": 6.0, "centre_eV": -13.36, "lower_mark_eV": -13.5, "upper_mark_eV": -11.6}, "Au 5d": {"electrons_per_atom": 9.8, "centre_eV": -4.55, "lower_mark_eV": -5.8, "upper_mark_eV": -3.1}, "Zn 3d": {"electrons_per_atom": 10.0, "centre_eV": -7.51, "lower_mark_eV": -7.8, "upper_mark_eV": -7.0}}, "states_at_the_fermi_level_per_eV_per_atom": 0.24, "mean_states_per_eV_per_atom_in_ranges_from_the_fermi_level": {"−1.5 to 0 eV": 0.27, "−0.3 to 0 eV": 0.24, "0 to 0.3 eV": 0.27, "0 to 1.5 eV": 0.31}, "shares_at_the_fermi_level_percent": {"Ba 5d": 29, "Au 5d": 10, "the rest": 60}, "states_at_the_fermi_level_per_eV_per_atom_of_its_element": {"Ba 5d": 0.5, "Au 5d": 0.044, "Zn 3d": 0.004}}, "ground_state": {"method": "r²SCAN", "program": "our DFT code", "energy_above_hull_meV_per_atom": 106, "magnetic_order": "none"}, "notes_on_the_results": {"notes": ["Within 1.5 eV of the Fermi level the density of states, per eV and atom and averaged over about 0.1 eV, is highest (0.37) at +0.45 eV. Within 1.5 eV of the Fermi level it is lowest (0.22) at −0.05 eV.", "The rest of the states lies in shells that aren't named, such as most elements' outer s, or in no orbital, as between the atoms. At the Fermi level it is so large that the named shells are a poor description. Most metals' empty p shells aren't projected on, so their neighbours' counts and shares take in part of that weight."]}, "run_times": {"this_property": ["Our DFT code, r²SCAN single point with density of states, 2 runs (7 atoms, 8×8×8 k-mesh, 15×15×15 k-mesh for the density of states): 18 to 19 s each on 16 vCPUs (AMD EPYC).", "Of these, the runs added for the analysis of the shells (methods run: r²SCAN) used 5.1 vCPU-minutes.", "Of these, the runs added for the analysis of the Fermi level (methods run: r²SCAN) used 4.8 vCPU-minutes.", "A calculation may also rest on runs that weren't added for it."]}}